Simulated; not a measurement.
{"material": "amorphous B₀.₇Hf₀.₃O₁.₆₅ on 4H-SiC", "family": "amorphous insulators on GaN and silicon carbide", "design": {"channel": "4H-SiC", "host": "B", "guest": "Hf", "share": 0.3, "nitrogen": 0}, "what": "one periodic stack of amorphous B₀.₇Hf₀.₃O₁.₆₅ and 4H-SiC(0001), with two interfaces", "formula": "Hf12B28C120H24O78Si120", "method": "Quenched from the melt with the learned potential PET-MAD, and partly relaxed in r²SCAN with the channel's inner planes held. The barriers use this stack's line-up, HSE06 edges for the channel, and dielectric-dependent PBE0 edges for the vibrating glass. The channel is two mirrored halves, whose backs are capped with hydrogen and face each other across a gap.", "check_against_measurements": {"summary": "Barriers for holes were compared with 18 photoemission values from three groups, mostly of simple oxides on GaN. A change of insulator within one group's values was 0.63 eV off, against 1.03 eV for predicting no change, but among the metal oxides alone it was hardly better than predicting no change. Barriers for electrons failed the same check (1.6 eV off, no better than no change), and oxynitrides, the interface's own dipole and the other properties are unchecked.", "properties": {"barrier for holes": {"bar": "missed, with an error in a change of 0.63 eV, where 0.5 was allowed and predicting no change gives 1.03", "least_change_taken_as_resolved": "0.65 eV"}}, "failed": {"barrier for electrons": "an error in a change of 1.63 eV, against a bar of 0.50 and 1.60 for predicting no change"}}, "known_limit": "Against 12 measured cases on GaN and SiC, ten of this method's conduction edges were within about 0.8 eV, as often high as low. MgO's was about 3 eV too low, and that of an oxide of Al and Ti 1.5 eV too high. So a change in the barrier for electrons between insulators was no better than predicting none.", "caveats": ["By our own rule, a cell is partly crystallised if its cations' strongest Bragg peak is over half a perfect crystal's. Glassy ones have 0.15 to 0.4 of it, and some lie between.", "The hybrid's gaps of these glasses can miss those of real films by about 2 eV either way. Silica's is 9.9 eV against a measured 8.9 (Afanas'ev and Stesmans, 2000), and MgO's barriers on GaN are 2.3 eV for holes and 0.1 for electrons, against a measured 1.2 and 2.8 (Supardan and colleagues, 2019)."], "quench_ps": 13.8, "partly_crystallised": false, "strongest_bragg_peak_of_the_cations": 0.242, "barriers_ev": {"electrons": 2.482, "holes": 2.771}, "r2scan_gap_at_one_k_point_ev": 2.481, "largest_force_left_ev_angstrom": 0.156, "structure_from_learned_potential": {"lattice_angstrom": [[9.228, 5.328, 0.0], [-9.228, 5.328, 0.0], [0.0, 0.0, 45.657]], "sites_fractional": [["Si", 0.9951, 0.4981, 0.6], ["Si", 0.1659, 0.8356, 0.5995], ["Si", 0.9989, 0.0034, 0.5986], ["Si", 0.1612, 0.3311, 0.5987], ["Si", 0.3292, 0.6644, 0.6026], ["Si", 0.3332, 0.1728, 0.5993], ["Si", 0.4952, 0.4928, 0.5997], ["Si", 0.6671, 0.8284, 0.6005], ["Si", 0.5031, 0.0056, 0.6007], ["Si", 0.6639, 0.3287, 0.5994], ["Si", 0.8271, 0.6664, 0.5998], ["Si", 0.835, 0.1652, 0.5991], ["C", 0.1649, 0.6674, 0.5875], ["C", 0.3334, 0.0027, 0.5873], ["C", 0.1661, 0.1675, 0.5849], ["C", 0.33, 0.4993, 0.5874], ["C", 0.4984, 0.833, 0.5891], ["C", 0.5002, 0.3319, 0.585], ["C", 0.6601, 0.6612, 0.5857], ["C", 0.83, 0.9967, 0.5854], ["C", 0.6691, 0.1659, 0.5858], ["C", 0.8295, 0.4999, 0.5869], ["C", 0.9983, 0.8341, 0.587], ["C", 0.9977, 0.3344, 0.5852], ["Si", 0.1666, 0.6666, 0.5455], ["Si", 0.3334, 0.0007, 0.5453], ["Si", 0.1667, 0.1669, 0.5443], ["Si", 0.3326, 0.5001, 0.5454], ["Si", 0.4997, 0.8332, 0.5461], ["Si", 0.5002, 0.3333, 0.5445], ["Si", 0.6652, 0.6653, 0.5448], ["Si", 0.8325, 0.9993, 0.5446], ["Si", 0.6674, 0.1663, 0.5448], ["Si", 0.8323, 0.4998, 0.5452], ["Si", 0.9998, 0.8337, 0.5451], ["Si", 0.9995, 0.3336, 0.5445], ["C", 0.1667, 0.5, 0.5314], ["C", 0.3333, 0.8333, 0.5314], ["C", 0.1667, 1.0, 0.5314], ["C", 0.3333, 0.3333, 0.5314], ["C", 0.5, 0.6667, 0.5314], ["C", 0.5, 0.1667, 0.5314], ["C", 0.6667, 0.5, 0.5314], ["C", 0.8333, 0.8333, 0.5314], ["C", 0.6667, 1.0, 0.5314], ["C", 0.8333, 0.3333, 0.5314], ["C", 0.0, 0.6667, 0.5314], ["C", 0.0, 0.1667, 0.5314], ["Si", 0.1667, 0.5, 0.4899], ["Si", 0.3333, 0.8333, 0.4899], ["Si", 0.1667, 1.0, 0.4899], ["Si", 0.3333, 0.3333, 0.4899], ["Si", 0.5, 0.6667, 0.4899], ["Si", 0.5, 0.1667, 0.4899], ["Si", 0.6667, 0.5, 0.4899], ["Si", 0.8333, 0.8333, 0.4899], ["Si", 0.6667, 1.0, 0.4899], ["Si", 0.8333, 0.3333, 0.4899], ["Si", 0.0, 0.6667, 0.4899], ["Si", 0.0, 0.1667, 0.4899], ["C", 0.1667, 0.6667, 0.4761], ["C", 0.3333, 0.0, 0.4761], ["C", 0.1667, 0.1667, 0.4761], ["C", 0.3333, 0.5, 0.4761], ["C", 0.5, 0.8333, 0.4761], ["C", 0.5, 0.3333, 0.4761], ["C", 0.6667, 0.6667, 0.4761], ["C", 0.8333, 0.0, 0.4761], ["C", 0.6667, 0.1667, 0.4761], ["C", 0.8333, 0.5, 0.4761], ["C", 0.0, 0.8333, 0.4761], ["C", 0.0, 0.3333, 0.4761], ["Si", 0.1667, 0.6667, 0.4348], ["Si", 0.3333, 0.0, 0.4348], ["Si", 0.1667, 0.1667, 0.4348], ["Si", 0.3333, 0.5, 0.4348], ["Si", 0.5, 0.8333, 0.4348], ["Si", 0.5, 0.3333, 0.4348], ["Si", 0.6667, 0.6667, 0.4348], ["Si", 0.8333, 0.0, 0.4348], ["Si", 0.6667, 0.1667, 0.4348], ["Si", 0.8333, 0.5, 0.4348], ["Si", 0.0, 0.8333, 0.4348], ["Si", 0.0, 0.3333, 0.4348], ["C", 1.0, 0.5, 0.4211], ["C", 0.1667, 0.8333, 0.4211], ["C", 0.0, 0.0, 0.4211], ["C", 0.1667, 0.3333, 0.4211], ["C", 0.3333, 0.6667, 0.4211], ["C", 0.3333, 0.1667, 0.4211], ["C", 0.5, 0.5, 0.4211], ["C", 0.6667, 0.8333, 0.4211], ["C", 0.5, 1.0, 0.4211], ["C", 0.6667, 0.3333, 0.4211], ["C", 0.8333, 0.6667, 0.4211], ["C", 0.8333, 0.1667, 0.4211], ["Si", 1.0, 0.5, 0.3796], ["Si", 0.1667, 0.8333, 0.3796], ["Si", 0.0, 0.0, 0.3796], ["Si", 0.1667, 0.3333, 0.3796], ["Si", 0.3333, 0.6667, 0.3796], ["Si", 0.3333, 0.1667, 0.3796], ["Si", 0.5, 0.5, 0.3796], ["Si", 0.6667, 0.8333, 0.3796], ["Si", 0.5, 1.0, 0.3796], ["Si", 0.6667, 0.3333, 0.3796], ["Si", 0.8333, 0.6667, 0.3796], ["Si", 0.8333, 0.1667, 0.3796], ["C", 0.1667, 0.6667, 0.3658], ["C", 0.3333, 0.0, 0.3658], ["C", 0.1667, 0.1667, 0.3658], ["C", 0.3333, 0.5, 0.3658], ["C", 0.5, 0.8333, 0.3658], ["C", 0.5, 0.3333, 0.3658], ["C", 0.6667, 0.6667, 0.3658], ["C", 0.8333, 0.0, 0.3658], ["C", 0.6667, 0.1667, 0.3658], ["C", 0.8333, 0.5, 0.3658], ["C", 0.0, 0.8333, 0.3658], ["C", 0.0, 0.3333, 0.3658], ["H", 0.1667, 0.6667, 0.3424], ["H", 0.3333, 0.0, 0.3424], ["H", 0.1667, 0.1667, 0.3424], ["H", 0.3333, 0.5, 0.3424], ["H", 0.5, 0.8333, 0.3424], ["H", 0.5, 0.3333, 0.3424], ["H", 0.6667, 0.6667, 0.3424], ["H", 0.8333, 0.0, 0.3424], ["H", 0.6667, 0.1667, 0.3424], ["H", 0.8333, 0.5, 0.3424], ["H", 0.0, 0.8333, 0.3424], ["H", 0.0, 0.3333, 0.3424], ["Si", 0.003, 0.501, 0.9999], ["Si", 0.17, 0.8306, 0.9982], ["Si", 0.9951, 0.0011, 0.9976], ["Si", 0.168, 0.3314, 0.0005], ["Si", 0.3339, 0.6631, 0.9999], ["Si", 0.3299, 0.1646, 0.0006], ["Si", 0.499, 0.4978, 0.0008], ["Si", 0.6681, 0.8332, 0.9996], ["Si", 0.4993, 0.0028, 0.9998], ["Si", 0.6663, 0.3312, 0.001], ["Si", 0.8309, 0.6609, 0.9987], ["Si", 0.831, 0.1663, 0.0007], ["C", 0.1682, 0.6655, 0.0138], ["C", 0.3308, 0.9978, 0.0137], ["C", 0.1631, 0.163, 0.0137], ["C", 0.3345, 0.499, 0.0144], ["C", 0.5001, 0.8334, 0.0124], ["C", 0.4997, 0.3321, 0.014], ["C", 0.6669, 0.6653, 0.0134], ["C", 0.8312, 0.9991, 0.014], ["C", 0.6658, 0.1666, 0.0146], ["C", 0.8344, 0.4981, 0.0134], ["C", 0.9996, 0.8319, 0.0107], ["C", 0.0005, 0.3334, 0.0133], ["Si", 0.167, 0.6667, 0.055], ["Si", 0.3324, 0.9992, 0.0549], ["Si", 0.1655, 0.1654, 0.0549], ["Si", 0.3336, 0.4999, 0.0554], ["Si", 0.5001, 0.8335, 0.0546], ["Si", 0.4999, 0.3331, 0.0553], ["Si", 0.667, 0.6667, 0.0549], ["Si", 0.833, 0.9997, 0.055], ["Si", 0.6663, 0.1666, 0.0555], ["Si", 0.8337, 0.4998, 0.055], ["Si", 0.0002, 0.8335, 0.0538], ["Si", 0.0001, 0.3335, 0.0549], ["C", 0.1667, 0.5, 0.0688], ["C", 0.3333, 0.8333, 0.0688], ["C", 0.1667, 1.0, 0.0688], ["C", 0.3333, 0.3333, 0.0688], ["C", 0.5, 0.6667, 0.0688], ["C", 0.5, 0.1667, 0.0688], ["C", 0.6667, 0.5, 0.0688], ["C", 0.8333, 0.8333, 0.0688], ["C", 0.6667, 1.0, 0.0688], ["C", 0.8333, 0.3333, 0.0688], ["C", 0.0, 0.6667, 0.0688], ["C", 0.0, 0.1667, 0.0688], ["Si", 0.1667, 0.5, 0.1103], ["Si", 0.3333, 0.8333, 0.1103], ["Si", 0.1667, 1.0, 0.1103], ["Si", 0.3333, 0.3333, 0.1103], ["Si", 0.5, 0.6667, 0.1103], ["Si", 0.5, 0.1667, 0.1103], ["Si", 0.6667, 0.5, 0.1103], ["Si", 0.8333, 0.8333, 0.1103], ["Si", 0.6667, 1.0, 0.1103], ["Si", 0.8333, 0.3333, 0.1103], ["Si", 0.0, 0.6667, 0.1103], ["Si", 0.0, 0.1667, 0.1103], ["C", 0.1667, 0.6667, 0.1241], ["C", 0.3333, 0.0, 0.1241], ["C", 0.1667, 0.1667, 0.1241], ["C", 0.3333, 0.5, 0.1241], ["C", 0.5, 0.8333, 0.1241], ["C", 0.5, 0.3333, 0.1241], ["C", 0.6667, 0.6667, 0.1241], ["C", 0.8333, 0.0, 0.1241], ["C", 0.6667, 0.1667, 0.1241], ["C", 0.8333, 0.5, 0.1241], ["C", 0.0, 0.8333, 0.1241], ["C", 0.0, 0.3333, 0.1241], ["Si", 0.1667, 0.6667, 0.1655], ["Si", 0.3333, 0.0, 0.1655], ["Si", 0.1667, 0.1667, 0.1655], ["Si", 0.3333, 0.5, 0.1655], ["Si", 0.5, 0.8333, 0.1655], ["Si", 0.5, 0.3333, 0.1655], ["Si", 0.6667, 0.6667, 0.1655], ["Si", 0.8333, 0.0, 0.1655], ["Si", 0.6667, 0.1667, 0.1655], ["Si", 0.8333, 0.5, 0.1655], ["Si", 0.0, 0.8333, 0.1655], ["Si", 0.0, 0.3333, 0.1655], ["C", 1.0, 0.5, 0.1791], ["C", 0.1667, 0.8333, 0.1791], ["C", 0.0, 0.0, 0.1791], ["C", 0.1667, 0.3333, 0.1791], ["C", 0.3333, 0.6667, 0.1791], ["C", 0.3333, 0.1667, 0.1791], ["C", 0.5, 0.5, 0.1791], ["C", 0.6667, 0.8333, 0.1791], ["C", 0.5, 1.0, 0.1791], ["C", 0.6667, 0.3333, 0.1791], ["C", 0.8333, 0.6667, 0.1791], ["C", 0.8333, 0.1667, 0.1791], ["Si", 1.0, 0.5, 0.2206], ["Si", 0.1667, 0.8333, 0.2206], ["Si", 0.0, 0.0, 0.2206], ["Si", 0.1667, 0.3333, 0.2206], ["Si", 0.3333, 0.6667, 0.2206], ["Si", 0.3333, 0.1667, 0.2206], ["Si", 0.5, 0.5, 0.2206], ["Si", 0.6667, 0.8333, 0.2206], ["Si", 0.5, 1.0, 0.2206], ["Si", 0.6667, 0.3333, 0.2206], ["Si", 0.8333, 0.6667, 0.2206], ["Si", 0.8333, 0.1667, 0.2206], ["C", 0.1667, 0.6667, 0.2344], ["C", 0.3333, 0.0, 0.2344], ["C", 0.1667, 0.1667, 0.2344], ["C", 0.3333, 0.5, 0.2344], ["C", 0.5, 0.8333, 0.2344], ["C", 0.5, 0.3333, 0.2344], ["C", 0.6667, 0.6667, 0.2344], ["C", 0.8333, 0.0, 0.2344], ["C", 0.6667, 0.1667, 0.2344], ["C", 0.8333, 0.5, 0.2344], ["C", 0.0, 0.8333, 0.2344], ["C", 0.0, 0.3333, 0.2344], ["H", 0.1667, 0.6667, 0.2578], ["H", 0.3333, 0.0, 0.2578], ["H", 0.1667, 0.1667, 0.2578], ["H", 0.3333, 0.5, 0.2578], ["H", 0.5, 0.8333, 0.2578], ["H", 0.5, 0.3333, 0.2578], ["H", 0.6667, 0.6667, 0.2578], ["H", 0.8333, 0.0, 0.2578], ["H", 0.6667, 0.1667, 0.2578], ["H", 0.8333, 0.5, 0.2578], ["H", 0.0, 0.8333, 0.2578], ["H", 0.0, 0.3333, 0.2578], ["O", 0.1086, 0.5845, 0.8136], ["O", 0.882, 0.4648, 0.6822], ["O", 0.5212, 0.2583, 0.7779], ["Hf", 0.6769, 0.2668, 0.8147], ["B", 0.4991, 0.9363, 0.91], ["Hf", 0.1275, 0.2567, 0.8388], ["O", 0.9819, 0.6906, 0.7058], ["O", 0.0847, 0.9798, 0.7436], ["B", 0.9983, 0.503, 0.6646], ["O", 0.9799, 0.4889, 0.6349], ["O", 0.5292, 0.0493, 0.8171], ["O", 0.3739, 0.7796, 0.9034], ["B", 0.5943, 0.4121, 0.7823], ["B", 0.028, 0.3388, 0.9129], ["O", 0.9674, 0.0619, 0.823], ["O", 0.3267, 0.6492, 0.9638], ["O", 0.515, 0.0385, 0.636], ["B", 0.2221, 0.686, 0.829], ["O", 0.003, 0.1997, 0.9114], ["O", 0.3381, 0.1736, 0.9651], ["O", 0.7836, 0.7191, 0.739], ["O", 0.7319, 0.8529, 0.8205], ["O", 0.5272, 0.1948, 0.7283], ["O", 0.6776, 0.8294, 0.9632], ["B", 0.3858, 0.3319, 0.6496], ["O", 0.6824, 0.1819, 0.7662], ["O", 0.9542, 0.7959, 0.8806], ["B", 0.7187, 0.5741, 0.7405], ["B", 0.011, 0.442, 0.8221], ["B", 0.0064, 0.1539, 0.716], ["O", 0.6471, 0.3012, 0.6347], ["O", 0.0019, 0.0378, 0.6342], ["O", 0.051, 0.3837, 0.8446], ["Hf", 0.1927, 0.6682, 0.9364], ["O", 0.1849, 0.3366, 0.9656], ["O", 0.8224, 0.1657, 0.9652], ["B", 0.2746, 0.6162, 0.6669], ["B", 0.1461, 0.9021, 0.6591], ["B", 0.6938, 0.8796, 0.7928], ["O", 0.1689, 0.4606, 0.9158], ["O", 0.6665, 0.329, 0.9641], ["O", 0.82, 0.6845, 0.635], ["B", 0.618, 0.2895, 0.8783], ["Hf", 0.8375, 0.0412, 0.9353], ["B", 0.9234, 0.6847, 0.8995], ["O", 0.1634, 0.0093, 0.7905], ["O", 0.8539, 0.9412, 0.8654], ["O", 0.5438, 0.9209, 0.7329], ["O", 0.491, 0.5806, 0.9128], ["O", 0.7573, 0.4925, 0.7227], ["O", 0.3087, 0.6395, 0.7396], ["O", 0.787, 0.7775, 0.6787], ["O", 0.71, 0.2918, 0.8582], ["Hf", 0.7437, 0.0664, 0.7374], ["Hf", 0.8279, 0.4574, 0.9337], ["O", 0.3711, 0.639, 0.6885], ["O", 0.6065, 0.5006, 0.7601], ["B", 0.4464, 0.9222, 0.8294], ["O", 0.8158, 0.8535, 0.9129], ["O", 0.3384, 0.2, 0.635], ["O", 0.6845, 0.813, 0.6356], ["O", 0.7807, 0.593, 0.908], ["Hf", 0.0413, 0.0961, 0.778], ["Hf", 0.6657, 0.6694, 0.9362], ["O", 0.1283, 0.298, 0.6343], ["B", 0.8771, 0.5509, 0.7042], ["Hf", 0.3933, 0.8177, 0.7617], ["Hf", 0.9333, 0.8466, 0.7106], ["B", 0.5699, 0.1721, 0.6499], ["O", 0.6589, 0.4454, 0.8087], ["O", 0.1851, 0.8138, 0.9624], ["O", 0.8874, 0.3618, 0.8072], ["O", 0.1203, 0.9531, 0.681], ["O", 0.9738, 0.0102, 0.9626], ["B", 0.3788, 0.275, 0.8823], ["Hf", 0.3252, 0.4138, 0.933], ["O", 0.2773, 0.2889, 0.8672], ["O", 0.728, 0.1861, 0.7063], ["O", 0.9135, 0.3603, 0.9128], ["O", 0.8817, 0.0238, 0.7101], ["B", 0.8493, 0.9465, 0.8357], ["O", 0.6443, 0.3094, 0.9085], ["O", 0.1089, 0.212, 0.6945], ["O", 0.4735, 0.4618, 0.6351], ["O", 0.2789, 0.4274, 0.718], ["O", 0.4657, 0.8893, 0.8578], ["O", 0.5002, 0.0257, 0.9649], ["O", 0.8088, 0.6313, 0.9628], ["O", 0.6341, 0.9698, 0.9155], ["B", 0.5775, 0.2093, 0.7558], ["O", 0.133, 0.5523, 0.676], ["O", 0.4997, 0.5012, 0.9642], ["O", 0.3185, 0.6557, 0.6381], ["O", 0.0204, 0.652, 0.9113], ["O", 0.1776, 0.282, 0.7984], ["B", 0.6029, 0.1886, 0.7041], ["O", 0.5538, 0.8193, 0.7863], ["Hf", 0.4843, 0.1686, 0.9387], ["B", 0.3576, 0.777, 0.873], ["B", 0.8734, 0.8617, 0.8858], ["O", 0.806, 0.979, 0.7747], ["O", 0.0075, 0.2051, 0.7436], ["B", 0.7614, 0.7582, 0.6505], ["O", 0.5354, 0.1756, 0.678], ["O", 0.351, 0.3393, 0.6775], ["O", 0.3694, 0.2673, 0.9126], ["O", 0.1699, 0.8453, 0.6364], ["O", 0.3262, 0.8079, 0.8139], ["O", 0.4367, 0.02, 0.9085], ["O", 0.2376, 0.6741, 0.8588], ["B", 0.3202, 0.5709, 0.7158], ["B", 0.9996, 0.1663, 0.638], ["O", 0.2623, 0.9024, 0.7573], ["B", 0.1771, 0.9588, 0.7639], ["B", 0.2485, 0.3274, 0.6967], ["O", 0.0072, 0.5151, 0.9631], ["O", 0.8695, 0.1647, 0.6347], ["O", 0.4869, 0.2695, 0.8677]]}, "structure_after_r2scan": {"lattice_angstrom": [[9.228, 5.328, 0.0], [-9.228, 5.328, 0.0], [0.0, 0.0, 45.657]], "sites_fractional": [["Si", 0.9966, 0.4989, 0.6007], ["Si", 0.167, 0.8357, 0.5995], ["Si", 0.0002, 0.0038, 0.5988], ["Si", 0.1627, 0.332, 0.5992], ["Si", 0.3312, 0.6657, 0.6024], ["Si", 0.335, 0.1733, 0.5994], ["Si", 0.4966, 0.4939, 0.5996], ["Si", 0.6686, 0.8295, 0.6008], ["Si", 0.5037, 0.0056, 0.6008], ["Si", 0.6651, 0.3291, 0.5996], ["Si", 0.8283, 0.6669, 0.6001], ["Si", 0.8358, 0.1656, 0.5993], ["C", 0.1659, 0.6676, 0.5877], ["C", 0.3341, 0.0028, 0.5873], ["C", 0.1676, 0.1682, 0.5852], ["C", 0.3311, 0.5001, 0.5875], ["C", 0.4999, 0.8338, 0.5891], ["C", 0.5018, 0.3328, 0.5851], ["C", 0.6616, 0.6622, 0.5858], ["C", 0.8313, 0.9974, 0.5855], ["C", 0.67, 0.1662, 0.5859], ["C", 0.8311, 0.5004, 0.5874], ["C", 0.9996, 0.8345, 0.5872], ["C", 0.999, 0.3354, 0.5857], ["Si", 0.1666, 0.6665, 0.5456], ["Si", 0.3336, 0.0008, 0.5453], ["Si", 0.167, 0.167, 0.5445], ["Si", 0.3326, 0.5, 0.5455], ["Si", 0.5001, 0.8334, 0.5461], ["Si", 0.5005, 0.3334, 0.5446], ["Si", 0.6653, 0.6653, 0.545], ["Si", 0.8325, 0.9993, 0.5447], ["Si", 0.6677, 0.1664, 0.5449], ["Si", 0.8324, 0.4998, 0.5455], ["Si", 0.9999, 0.8338, 0.5452], ["Si", 0.9997, 0.3338, 0.5448], ["C", 0.1667, 0.5, 0.5314], ["C", 0.3333, 0.8333, 0.5314], ["C", 0.1667, 1.0, 0.5314], ["C", 0.3333, 0.3333, 0.5314], ["C", 0.5, 0.6667, 0.5314], ["C", 0.5, 0.1667, 0.5314], ["C", 0.6667, 0.5, 0.5314], ["C", 0.8333, 0.8333, 0.5314], ["C", 0.6667, 1.0, 0.5314], ["C", 0.8333, 0.3333, 0.5314], ["C", 0.0, 0.6667, 0.5314], ["C", 0.0, 0.1667, 0.5314], ["Si", 0.1667, 0.5, 0.4899], ["Si", 0.3333, 0.8333, 0.4899], ["Si", 0.1667, 1.0, 0.4899], ["Si", 0.3333, 0.3333, 0.4899], ["Si", 0.5, 0.6667, 0.4899], ["Si", 0.5, 0.1667, 0.4899], ["Si", 0.6667, 0.5, 0.4899], ["Si", 0.8333, 0.8333, 0.4899], ["Si", 0.6667, 1.0, 0.4899], ["Si", 0.8333, 0.3333, 0.4899], ["Si", 0.0, 0.6667, 0.4899], ["Si", 0.0, 0.1667, 0.4899], ["C", 0.1667, 0.6667, 0.4761], ["C", 0.3333, 0.0, 0.4761], ["C", 0.1667, 0.1667, 0.4761], ["C", 0.3333, 0.5, 0.4761], ["C", 0.5, 0.8333, 0.4761], ["C", 0.5, 0.3333, 0.4761], ["C", 0.6667, 0.6667, 0.4761], ["C", 0.8333, 0.0, 0.4761], ["C", 0.6667, 0.1667, 0.4761], ["C", 0.8333, 0.5, 0.4761], ["C", 0.0, 0.8333, 0.4761], ["C", 0.0, 0.3333, 0.4761], ["Si", 0.1667, 0.6667, 0.4348], ["Si", 0.3333, 0.0, 0.4348], ["Si", 0.1667, 0.1667, 0.4348], ["Si", 0.3333, 0.5, 0.4348], ["Si", 0.5, 0.8333, 0.4348], ["Si", 0.5, 0.3333, 0.4348], ["Si", 0.6667, 0.6667, 0.4348], ["Si", 0.8333, 0.0, 0.4348], ["Si", 0.6667, 0.1667, 0.4348], ["Si", 0.8333, 0.5, 0.4348], ["Si", 0.0, 0.8333, 0.4348], ["Si", 0.0, 0.3333, 0.4348], ["C", 1.0, 0.5, 0.4211], ["C", 0.1667, 0.8333, 0.4211], ["C", 0.0, 0.0, 0.4211], ["C", 0.1667, 0.3333, 0.4211], ["C", 0.3333, 0.6667, 0.4211], ["C", 0.3333, 0.1667, 0.4211], ["C", 0.5, 0.5, 0.4211], ["C", 0.6667, 0.8333, 0.4211], ["C", 0.5, 1.0, 0.4211], ["C", 0.6667, 0.3333, 0.4211], ["C", 0.8333, 0.6667, 0.4211], ["C", 0.8333, 0.1667, 0.4211], ["Si", 1.0, 0.5, 0.3796], ["Si", 0.1667, 0.8333, 0.3796], ["Si", 0.0, 0.0, 0.3796], ["Si", 0.1667, 0.3333, 0.3796], ["Si", 0.3333, 0.6667, 0.3796], ["Si", 0.3333, 0.1667, 0.3796], ["Si", 0.5, 0.5, 0.3796], ["Si", 0.6667, 0.8333, 0.3796], ["Si", 0.5, 1.0, 0.3796], ["Si", 0.6667, 0.3333, 0.3796], ["Si", 0.8333, 0.6667, 0.3796], ["Si", 0.8333, 0.1667, 0.3796], ["C", 0.1667, 0.6667, 0.3658], ["C", 0.3333, 0.0, 0.3658], ["C", 0.1667, 0.1667, 0.3658], ["C", 0.3333, 0.5, 0.3658], ["C", 0.5, 0.8333, 0.3658], ["C", 0.5, 0.3333, 0.3658], ["C", 0.6667, 0.6667, 0.3658], ["C", 0.8333, 0.0, 0.3658], ["C", 0.6667, 0.1667, 0.3658], ["C", 0.8333, 0.5, 0.3658], ["C", 0.0, 0.8333, 0.3658], ["C", 0.0, 0.3333, 0.3658], ["H", 0.1667, 0.6667, 0.3424], ["H", 0.3333, 0.0, 0.3424], ["H", 0.1667, 0.1667, 0.3424], ["H", 0.3333, 0.5, 0.3424], ["H", 0.5, 0.8333, 0.3424], ["H", 0.5, 0.3333, 0.3424], ["H", 0.6667, 0.6667, 0.3424], ["H", 0.8333, 0.0, 0.3424], ["H", 0.6667, 0.1667, 0.3424], ["H", 0.8333, 0.5, 0.3424], ["H", 0.0, 0.8333, 0.3424], ["H", 0.0, 0.3333, 0.3424], ["Si", 0.0033, 0.5016, 0.0002], ["Si", 0.1704, 0.8316, 0.9986], ["Si", 0.9963, 0.0018, 0.998], ["Si", 0.1688, 0.3322, 0.0007], ["Si", 0.3343, 0.6637, 0.0002], ["Si", 0.3306, 0.1649, 0.0009], ["Si", 0.4994, 0.4985, 0.0011], ["Si", 0.6687, 0.8341, 0.9999], ["Si", 0.5, 0.0031, 0.0003], ["Si", 0.6672, 0.3319, 0.0016], ["Si", 0.8311, 0.6614, 0.9991], ["Si", 0.8316, 0.1666, 0.001], ["C", 0.1686, 0.6661, 0.0139], ["C", 0.3314, 0.9983, 0.014], ["C", 0.164, 0.1638, 0.0139], ["C", 0.3347, 0.4996, 0.0145], ["C", 0.5006, 0.8337, 0.0126], ["C", 0.5003, 0.3327, 0.0141], ["C", 0.6673, 0.6661, 0.0135], ["C", 0.832, 0.9998, 0.0142], ["C", 0.6667, 0.167, 0.0149], ["C", 0.8349, 0.4989, 0.0137], ["C", 0.0001, 0.8325, 0.0108], ["C", 0.0012, 0.3339, 0.0133], ["Si", 0.167, 0.6666, 0.0551], ["Si", 0.3324, 0.9992, 0.055], ["Si", 0.1656, 0.1655, 0.055], ["Si", 0.3336, 0.5, 0.0554], ["Si", 0.5001, 0.8335, 0.0546], ["Si", 0.5, 0.3332, 0.0553], ["Si", 0.6669, 0.6668, 0.055], ["Si", 0.8331, 0.9998, 0.0551], ["Si", 0.6665, 0.1666, 0.0556], ["Si", 0.8338, 0.4998, 0.0552], ["Si", 0.0002, 0.8335, 0.0539], ["Si", 0.0003, 0.3335, 0.0549], ["C", 0.1667, 0.5, 0.0688], ["C", 0.3333, 0.8333, 0.0688], ["C", 0.1667, 1.0, 0.0688], ["C", 0.3333, 0.3333, 0.0688], ["C", 0.5, 0.6667, 0.0688], ["C", 0.5, 0.1667, 0.0688], ["C", 0.6667, 0.5, 0.0688], ["C", 0.8333, 0.8333, 0.0688], ["C", 0.6667, 1.0, 0.0688], ["C", 0.8333, 0.3333, 0.0688], ["C", 0.0, 0.6667, 0.0688], ["C", 0.0, 0.1667, 0.0688], ["Si", 0.1667, 0.5, 0.1103], ["Si", 0.3333, 0.8333, 0.1103], ["Si", 0.1667, 1.0, 0.1103], ["Si", 0.3333, 0.3333, 0.1103], ["Si", 0.5, 0.6667, 0.1103], ["Si", 0.5, 0.1667, 0.1103], ["Si", 0.6667, 0.5, 0.1103], ["Si", 0.8333, 0.8333, 0.1103], ["Si", 0.6667, 1.0, 0.1103], ["Si", 0.8333, 0.3333, 0.1103], ["Si", 0.0, 0.6667, 0.1103], ["Si", 0.0, 0.1667, 0.1103], ["C", 0.1667, 0.6667, 0.1241], ["C", 0.3333, 0.0, 0.1241], ["C", 0.1667, 0.1667, 0.1241], ["C", 0.3333, 0.5, 0.1241], ["C", 0.5, 0.8333, 0.1241], ["C", 0.5, 0.3333, 0.1241], ["C", 0.6667, 0.6667, 0.1241], ["C", 0.8333, 0.0, 0.1241], ["C", 0.6667, 0.1667, 0.1241], ["C", 0.8333, 0.5, 0.1241], ["C", 0.0, 0.8333, 0.1241], ["C", 0.0, 0.3333, 0.1241], ["Si", 0.1667, 0.6667, 0.1655], ["Si", 0.3333, 0.0, 0.1655], ["Si", 0.1667, 0.1667, 0.1655], ["Si", 0.3333, 0.5, 0.1655], ["Si", 0.5, 0.8333, 0.1655], ["Si", 0.5, 0.3333, 0.1655], ["Si", 0.6667, 0.6667, 0.1655], ["Si", 0.8333, 0.0, 0.1655], ["Si", 0.6667, 0.1667, 0.1655], ["Si", 0.8333, 0.5, 0.1655], ["Si", 0.0, 0.8333, 0.1655], ["Si", 0.0, 0.3333, 0.1655], ["C", 1.0, 0.5, 0.1791], ["C", 0.1667, 0.8333, 0.1791], ["C", 0.0, 0.0, 0.1791], ["C", 0.1667, 0.3333, 0.1791], ["C", 0.3333, 0.6667, 0.1791], ["C", 0.3333, 0.1667, 0.1791], ["C", 0.5, 0.5, 0.1791], ["C", 0.6667, 0.8333, 0.1791], ["C", 0.5, 1.0, 0.1791], ["C", 0.6667, 0.3333, 0.1791], ["C", 0.8333, 0.6667, 0.1791], ["C", 0.8333, 0.1667, 0.1791], ["Si", 1.0, 0.5, 0.2206], ["Si", 0.1667, 0.8333, 0.2206], ["Si", 0.0, 0.0, 0.2206], ["Si", 0.1667, 0.3333, 0.2206], ["Si", 0.3333, 0.6667, 0.2206], ["Si", 0.3333, 0.1667, 0.2206], ["Si", 0.5, 0.5, 0.2206], ["Si", 0.6667, 0.8333, 0.2206], ["Si", 0.5, 1.0, 0.2206], ["Si", 0.6667, 0.3333, 0.2206], ["Si", 0.8333, 0.6667, 0.2206], ["Si", 0.8333, 0.1667, 0.2206], ["C", 0.1667, 0.6667, 0.2344], ["C", 0.3333, 0.0, 0.2344], ["C", 0.1667, 0.1667, 0.2344], ["C", 0.3333, 0.5, 0.2344], ["C", 0.5, 0.8333, 0.2344], ["C", 0.5, 0.3333, 0.2344], ["C", 0.6667, 0.6667, 0.2344], ["C", 0.8333, 0.0, 0.2344], ["C", 0.6667, 0.1667, 0.2344], ["C", 0.8333, 0.5, 0.2344], ["C", 0.0, 0.8333, 0.2344], ["C", 0.0, 0.3333, 0.2344], ["H", 0.1667, 0.6667, 0.2578], ["H", 0.3333, 0.0, 0.2578], ["H", 0.1667, 0.1667, 0.2578], ["H", 0.3333, 0.5, 0.2578], ["H", 0.5, 0.8333, 0.2578], ["H", 0.5, 0.3333, 0.2578], ["H", 0.6667, 0.6667, 0.2578], ["H", 0.8333, 0.0, 0.2578], ["H", 0.6667, 0.1667, 0.2578], ["H", 0.8333, 0.5, 0.2578], ["H", 0.0, 0.8333, 0.2578], ["H", 0.0, 0.3333, 0.2578], ["O", 0.1124, 0.5922, 0.8143], ["O", 0.8953, 0.4843, 0.684], ["O", 0.5669, 0.2939, 0.7781], ["Hf", 0.6919, 0.2649, 0.8167], ["B", 0.5046, 0.9423, 0.9103], ["Hf", 0.1394, 0.2603, 0.8408], ["O", 0.0062, 0.712, 0.7071], ["O", 0.1063, 0.9956, 0.744], ["B", 0.007, 0.5148, 0.6653], ["O", 0.9834, 0.491, 0.6359], ["O", 0.5439, 0.0465, 0.8148], ["O", 0.3789, 0.7874, 0.9033], ["B", 0.6397, 0.4407, 0.7881], ["B", 0.0337, 0.3444, 0.9136], ["O", 0.9741, 0.0696, 0.8245], ["O", 0.3268, 0.6503, 0.964], ["O", 0.5159, 0.0375, 0.6362], ["B", 0.2272, 0.6958, 0.8292], ["O", 0.0136, 0.2064, 0.9119], ["O", 0.338, 0.1725, 0.9654], ["O", 0.8074, 0.745, 0.7382], ["O", 0.7412, 0.857, 0.8206], ["O", 0.5613, 0.2226, 0.7286], ["O", 0.6798, 0.8314, 0.9636], ["B", 0.3975, 0.3332, 0.6498], ["O", 0.7139, 0.2019, 0.7661], ["O", 0.9546, 0.7967, 0.881], ["B", 0.7601, 0.6055, 0.745], ["B", 0.0275, 0.4498, 0.8238], ["B", 0.0347, 0.1736, 0.7183], ["O", 0.6495, 0.3007, 0.6351], ["O", 0.0038, 0.038, 0.6346], ["O", 0.0803, 0.4013, 0.8459], ["Hf", 0.1939, 0.6713, 0.9369], ["O", 0.186, 0.3378, 0.9657], ["O", 0.8236, 0.1656, 0.9654], ["B", 0.2829, 0.6219, 0.6666], ["B", 0.1626, 0.913, 0.6589], ["B", 0.7054, 0.8838, 0.7927], ["O", 0.1727, 0.4676, 0.9165], ["O", 0.6688, 0.3305, 0.9647], ["O", 0.8211, 0.685, 0.6353], ["B", 0.6212, 0.2781, 0.8796], ["Hf", 0.8445, 0.0461, 0.9357], ["B", 0.923, 0.6847, 0.8998], ["O", 0.1603, 0.9969, 0.7921], ["O", 0.8564, 0.9442, 0.8662], ["O", 0.5625, 0.941, 0.7341], ["O", 0.4915, 0.5846, 0.9134], ["O", 0.794, 0.5167, 0.7284], ["O", 0.3302, 0.6527, 0.7386], ["O", 0.8112, 0.799, 0.678], ["O", 0.7095, 0.2676, 0.8601], ["Hf", 0.7644, 0.0802, 0.7376], ["Hf", 0.8297, 0.4591, 0.9343], ["O", 0.3809, 0.6398, 0.6874], ["O", 0.677, 0.5526, 0.7698], ["B", 0.4575, 0.9237, 0.8286], ["O", 0.8192, 0.8555, 0.9137], ["O", 0.344, 0.2005, 0.6354], ["O", 0.6884, 0.8159, 0.6359], ["O", 0.7806, 0.5936, 0.9083], ["Hf", 0.0539, 0.1005, 0.7798], ["Hf", 0.6668, 0.6722, 0.9368], ["O", 0.1301, 0.298, 0.635], ["B", 0.9011, 0.5719, 0.7069], ["Hf", 0.4096, 0.8277, 0.7617], ["Hf", 0.9573, 0.8688, 0.7097], ["B", 0.5756, 0.1709, 0.6501], ["O", 0.6772, 0.447, 0.8164], ["O", 0.1861, 0.8156, 0.9629], ["O", 0.9016, 0.3589, 0.8106], ["O", 0.1482, 0.9717, 0.6809], ["O", 0.9758, 0.012, 0.9629], ["B", 0.3903, 0.2779, 0.8836], ["Hf", 0.3273, 0.4163, 0.9333], ["O", 0.2893, 0.2948, 0.8689], ["O", 0.7526, 0.2003, 0.7063], ["O", 0.9169, 0.3617, 0.9138], ["O", 0.9096, 0.0459, 0.7109], ["B", 0.8552, 0.9516, 0.8365], ["O", 0.6501, 0.3078, 0.9093], ["O", 0.1413, 0.2305, 0.6978], ["O", 0.4763, 0.4631, 0.6351], ["O", 0.3237, 0.4447, 0.7197], ["O", 0.4737, 0.8965, 0.8575], ["O", 0.5019, 0.0261, 0.9654], ["O", 0.808, 0.6314, 0.9632], ["O", 0.6389, 0.9743, 0.9159], ["B", 0.6169, 0.24, 0.7558], ["O", 0.143, 0.5649, 0.6764], ["O", 0.5003, 0.5028, 0.9645], ["O", 0.3245, 0.6604, 0.638], ["O", 0.0204, 0.6531, 0.9118], ["O", 0.1943, 0.2807, 0.8008], ["B", 0.6267, 0.2018, 0.7042], ["O", 0.5659, 0.8189, 0.7854], ["Hf", 0.4876, 0.1705, 0.94], ["B", 0.3625, 0.7885, 0.8732], ["B", 0.875, 0.8631, 0.8864], ["O", 0.8188, 0.9871, 0.7753], ["O", 0.0302, 0.2198, 0.746], ["B", 0.7714, 0.7669, 0.6504], ["O", 0.5511, 0.1742, 0.6788], ["O", 0.3779, 0.3411, 0.6788], ["O", 0.3816, 0.2737, 0.9138], ["O", 0.1714, 0.8444, 0.6366], ["O", 0.3368, 0.8101, 0.8134], ["O", 0.4426, 0.0263, 0.9088], ["O", 0.2381, 0.6917, 0.8592], ["B", 0.3446, 0.5812, 0.7156], ["B", 0.0009, 0.1665, 0.6383], ["O", 0.2771, 0.9115, 0.7581], ["B", 0.1877, 0.9626, 0.7648], ["B", 0.2834, 0.3404, 0.6987], ["O", 0.0081, 0.5175, 0.9636], ["O", 0.8707, 0.1645, 0.6349], ["O", 0.4921, 0.263, 0.8687]]}, "definitions": "The barrier for holes is the channel's valence edge less the insulator's, and that for electrons is the insulator's conduction edge less the channel's. By our own rule, the glass's valence edge passes over one filled level for every 20 anions, which in oxides usually puts it 0.2 to 0.7 eV under the highest, and with nitrogen can put it further. Its conduction edge passes over up to as many empty levels that are spread over fewer than ten atoms.", "run_times": ["r²SCAN and HSE06 on the channel's crystal (8 atoms): 8 s on 16 vCPUs (Intel Xeon).", "melt, quench and vibrations of the glass with PET-MAD, 6 runs (114 atoms): 2,106 to 2,471 s each on 4 vCPUs (AMD EPYC).", "r²SCAN relaxation of the glass in the DFT code, 6 runs (114 atoms): 298 to 547 s each on 16 vCPUs (AMD EPYC).", "levels of the glass in the DFT code, once with HSE06 and twice with dielectric-dependent PBE0, 6 runs (114 atoms): 301 to 802 s each on 16 vCPUs (AMD EPYC, Intel Xeon).", "melt and quench of the insulator on the channel with PET-MAD, 10 runs (286 atoms): 1,224 to 2,469 s each on 16 vCPUs (AMD EPYC).", "r²SCAN relaxation of the stack in the DFT code, 10 runs (382 atoms): 281 to 512 s each on 16 vCPUs (Intel Xeon)."]}